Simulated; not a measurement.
{"formula": "LuTaO4", "space_group": "P2/c", "property": "barrier to an ion's migration", "of": {"ion": "Lu", "charge": 3, "mechanism": "vacancy", "path": "the easiest"}, "method": {"name": "HSE06 in a supercell, on paths from nudged elastic bands in the learned potential PET-MAD", "program": "The DFT code, with UPET 0.3.1 and ASE 3.30 for the paths", "known_error": "In our tests on 21 barriers of charged defects in insulators, nearly all of them vacancies, HSE06 missed the measured one by 0.16 eV on average and was too low in 17, where r²SCAN missed by 0.13 eV; none of those had a charge of over 2, for which supercells err more."}, "notes": ["The barrier is the least energy, above the lowest form of one isolated vacancy, at which the hops that were found join into an endless path. The energy to make the vacancy, its binding to other defects, and zero-point motion are left out.", "The potential's own values and the size corrections come from structures that the learned potential PET-MAD relaxed and DFT didn't. The potential was trained on r²SCAN, and has no notion of charge.", "Each energy has its own size correction, for the strain between the defect and its periodic copies, which the potential finds in a cell of 288 atoms. By a sum over point charges, the charge's interaction with its copies makes the barrier too high by about 2.7 eV divided by the static permittivity, which wasn't calculated.", "HSE06 samples the supercell's whole zone with one special k-point.", "Fixed settings of the search for hops, unless a run says otherwise: BFGS relaxes the defect's forms to 0.015 eV/Å or for 150 steps, whichever comes first. A band starts with 5 to 9 images between its ends, and has springs of 1 eV/Å² and the improved tangent. FIRE moves it to 0.3 eV/Å or for 25 steps, and then, with its top image climbing and looser limits for the others, to 0.04 eV/Å or for 80 steps. A band that passes a resting place is split there. A top image that hasn't settled is then moved on its own, by BFGS. A hop is given up if its ends relax to other places, if over 0.12 eV/Å is left on its top image, or if an atom jumps over 2.2 Å between images. In a larger cell BFGS relaxes each form and saddle to 0.01 eV/Å or for 110 steps, with a saddle kept from moving along its band. Any band still running 120 minutes into the search is stopped, and so is any relaxation at 180 minutes.", "Fixed settings of DFT's correction of a hop: it takes up to 10 quasi-Newton steps, which start from the potential's force constants and move no atom over 0.2 Å. They end once the next is predicted to change the energy by under 0.02 eV, or 0.06 after the last that is allowed, and that change is added. A saddle whose first forces reach 0.15 eV/Å (rms) is also tested by a step off it, if any step is left. HSE06 takes its own such steps after the semilocal functional's, from that one's geometry and force constants wherever it has settled the cell.", "The values leave out spin–orbit coupling.", "The remaining notes are on the crystal's structure and ground state.", "In a wide-gap oxide of Ti, V, Nb, Ta, Mo or W, the gap in r²SCAN is typically 0 to 15% below the measured edge of absorption, by our tests.", "With spin–orbit coupling a gap in r²SCAN is usually too narrow, so it needn't be nearer the real one than the gap without."], "caution": "Some of these results are doubtful; see the notes after them.", "values": {"barrier_eV": 2.54, "path_crosses_the_crystal": "along c", "hops_calculated_in_DFT": [{"between": "two Lu sites", "length_Å": 3.62, "direction": "along ⟨011⟩", "saddle_above_the_lowest_form_eV": 2.54}], "neighbours_of_the_moving_ion": {"at_the_limiting_saddle": "4 O at 2.00 to 2.12 Å", "nearest_other_atom_there": "O at 2.82 Å", "nearest_O_there_had_they_not_moved": "1.38 to 2.17 Å", "nearest_O_when_it_is_on_its_lattice_site": "8 at 2.23 to 2.54 Å"}, "size_correction_in_the_barrier_eV": 0.17, "by_the_learned_potential_alone": {"barrier_eV": 2.5, "energies_along_the_limiting_hop_without_size_correction_eV": [0.0, 0.34, 1.21, 2.06, 2.33, 2.08, 1.23, 0.33, 0.01], "limiting_hop_bows_by_Å": 0.8}}, "structure": {"cell": {"a": 5.054, "b": 5.426, "c": 5.232, "beta": 96.04}, "sites": [["Lu", "2e", 0, 0.231, 0.25], ["Ta", "2f", 0.5, 0.6968, 0.25], ["O", "4g", 0.2476, 0.0832, 0.595], ["O", "4g", 0.2669, 0.4328, -0.001]], "relaxed_in": "r²SCAN", "starting_structure": "a calculated one from the Materials Project"}, "ground_state": {"method": "r²SCAN", "program": "dft", "energy_above_hull_meV_per_atom": 0, "magnetic_order": "none"}, "notes_on_the_results": {"notes": ["The supercell has 48 atoms and repeats every 8.8 Å, with the crystal's lattice held. The vacancy is made by removing Lu³⁺, against a uniform background charge, so no polaron goes with it. A real vacancy may take a lower charge than that. The lattice is r²SCAN's, and HSE06's own could give another barrier. The potential has no notion of charge, so its own energies may be those of another charge.", "For comparison, r²SCAN by the DFT code puts the limiting saddle 2.59 eV above the same form of the vacancy, with the same correction for the cell's size, where HSE06 has 2.54.", "On the vacancy as r²SCAN had relaxed it, HSE06 found forces of 0.24 eV/Å (rms), and took 1 step, which moved atoms by up to 0.03 Å. On the saddle as r²SCAN had relaxed it, HSE06 found forces of 0.28 eV/Å (rms), and took 3 steps, which moved atoms by up to 0.04 Å.", "In the supercell the potential has 2.33 eV for the saddle that limits its own easiest path, and on the same structures, with no atom moved, a second potential, PET-OMat, has 2.15 eV.", "The search follows a limited number of forms and hops, and can miss a lower path. Of 7 candidate hops, 3 were followed to a saddle."]}, "run_times": {"this_property": ["HSE06 single point, 7 runs: from 11 s (12 atoms, 3×3×3 k-mesh) to 24 s (47 atoms, 1 k-point, charged cell) on 16 vCPUs (AMD EPYC), summing to 2.3 min.", "r²SCAN single point, 6 runs: from 6 s (12 atoms, 3×3×3 k-mesh) to 10 s (47 atoms, 1 k-point, charged cell) on 4 vCPUs (AMD EPYC), summing to 56 s.", "The learned potential PET-MAD, relaxations and nudged elastic bands for a vacancy's hops (47 atoms, at least 3 paths, minima and saddles relaxed again with 287 atoms): 5.3 min on 16 vCPUs (AMD EPYC).", "The learned potential PET-MAD, finite-difference Hessian to precondition DFT's steps, 2 runs (47 atoms): 35 to 36 s each on 4 vCPUs (AMD EPYC).", "Together these used 2.2 vCPU-hours."]}}